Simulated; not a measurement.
{"formula": "Tm", "space_group": "P6_3/mmc", "property": "sound speeds, the Debye temperature, and rough estimates of the thermal conductivity", "method": {"name": "Christoffel's equation for sound, starting from the crystal as relaxed in rev-vdW-DF2", "program": "VASP 6.6.1", "run_in": "rev-vdW-DF2", "by_quantity": ["Debye temperature, longitudinal speed of sound, transverse speed of sound: rev-vdW-DF2, from the elastic constants"], "in_general": "The elastic constants, from strained cells in the ground state's own method, give the speeds and the Debye temperature. Cahill's model gives the conductivity of a glass, and Slack's formula a rough one for the crystal, with no scattering calculated and the anharmonicity guessed from Poisson's ratio. In our test on 51 measured crystals, with r²SCAN's elastic constants, Slack's was typically off by a factor of 2.6, either way. The ground state's own program gives the stresses. Our own scripts fit the elastic constants to them, and apply the published formulas.", "caveats": ["Our PAW files hold the 4f electrons of Tm in the core, as those of a trivalent ion, so its 4f moments and levels are left out unless a method treats that shell by name."]}, "values": {"longitudinal_sound_speed_of_a_polycrystal_in_km/s": 3.07, "shear_sound_speed_of_a_polycrystal_in_km/s": 1.82, "Debye_mean_of_the_sound_speeds_in_km/s": 2.02, "highest_sound_speed_in_any_direction_in_km/s": 3.16, "lowest_sound_speed_in_any_direction_in_km/s": 1.79, "acoustic_impedance_of_a_polycrystal_in_MRayl": 29.5, "Debye_temperature_from_the_elastic_constants_in_K": 195, "least_lattice_thermal_conductivity_at_300_K_by_Cahill's_model_in_W/(m_K)": 0.38, "lattice_thermal_conductivity_at_300_K_by_Slack's_formula_in_W/(m_K)": null}, "structure": {"cell": {"a": 3.517, "c": 5.459}, "sites": [["Tm", "2c", "1/3", "2/3", 0.25]], "relaxed_in": "rev-vdW-DF2", "starting_structure": "a measured one from the Crystallography Open Database"}, "notes_on_the_results": {"notes": ["Sound, from the elastic constants by VASP's rev-vdW-DF2: in a polycrystal 3.07 km/s lengthwise and 1.82 in shear, from a bulk modulus of 48.2 GPa, a shear modulus of 31.8 GPa and a density of 9.59 g/cm³. Its acoustic impedance is 29.5 MRayl.", "The three waves' speeds in km/s are 3.08, 1.81 and 1.79 along a; 3.16, 1.79 and 1.79 along c. Over all directions they range from 1.79 to 3.16.", "Debye temperature: 195 K, from a mean speed of 2.02 km/s, which is over the single crystal's directions and weights the slowest waves most.", "Cahill's model gives 0.38 W/(m K) at 300 K for the conductivity that its lattice would have as a glass, which is roughly the least that it could have.", "In rev-vdW-DF2 it is a metal, whose electrons carry and scatter heat, so Slack's estimate is left out."]}, "run_times": {"this_calculation": ["The learned potential PET-OMat, finite-difference Hessian to precondition DFT's relaxation, 4 runs (2 atoms): 1 to 13 s each on 4 vCPUs (AMD EPYC), summing to 28 s.", "VASP, rev-vdW-DF2 relaxation in a fixed cell for the elastic constants, 4 runs (2 atoms, 7,935 k-points): from 29 s (1 step) to 6.5 min (3 steps) on 16 vCPUs (AMD EPYC), summing to 11 min.", "Together these used 2.9 vCPU-hours."]}}